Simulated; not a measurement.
{"fragment": "Al(CH3)Cp", "formula": "AlC6H8", "abbreviations": {"Cp": "cyclopentadienyl, C5H5"}, "face": "RuAl(110)", "about": "Part of a network of reactions for the thermal atomic layer deposition of RuAl on itself. The slab was cut from the crystal at rev-vdW-DF2's lattice (a = 2.993 Å), and is 6.3 Å thick, with its lowest 50% of atoms held and Al and Ru outermost. In rev-vdW-DF2 its surface energy is 42% above that of the lowest face that was tried, (100), at chemical potentials midway between those of the film's equilibria with its two neighbouring solids. In rev-vdW-DF2's tests of this slab with Cl, CO and an adatom, a finer k-mesh than the energies' moved an energy of adsorption by up to 0.007 eV (0.4%), a wider cell (where the site was the same) by 0.01 eV (0.6%), and more held layers by 0.05 eV (2.7%), where the percentages are of those energies' mean size. The clean slab has no moment in rev-vdW-DF2, but r²SCAN+rVV10 has a magnetic state that is 1 meV an atom lower, which isn't used.", "method": "Plane-wave PAW DFT. rev-vdW-DF2 made the structures and vibrations, from starts that learned potentials proposed, and r²SCAN+rVV10, optB88-vdW and RPBE are single points on those structures. optB88-vdW is close kin to rev-vdW-DF2, so their agreement shows little, and RPBE has no dispersion, so it binds large fragments too weakly. A star marks what is adsorbed. Each fragment is alone in its cell on a clean face, where a film that grows is crowded and rough. Energies are electronic, with no zero-point energy unless they say so. The slab is Al32Ru32, with its lowest 32 atoms held, in a cell of 1.01 nm² by 25 Å, with a dipole correction. Its k-mesh is 2×2 shifted for structures and 3×3 for energies, which are extrapolated from a Gaussian smearing of 0.2 eV. Each energy had a search for lower electronic states. rev-vdW-DF2's also tested for a magnet, and the other methods have spin only where it found one. Free molecules and solids were relaxed in rev-vdW-DF2 too, in cells and meshes of their own, and each method has one cutoff for them and the slab. Atoms count as bonded within 1.22 times the sum of their covalent radii plus 0.1 Å, and hollows of different stacking aren't told apart. Wavenumbers are with the slab held still, so by the reduced mass the stretch of a bond to one of its atoms is too low, by up to about half where that atom is much the lighter.", "search": "The learned potential PET-MAD relaxed 112 starts, which were made by docking it at random sites. It then tried 96 changes to the lowest. Another learned potential relaxed 144 more starts. DFT relaxed 5 of the proposed structures.", "known_errors": ["Against 9 binding energies of H, O and small molecules on Ru, Rh and Ir, derived from measurements, the mean absolute error was 0.33 eV (29% of the mean size) in rev-vdW-DF2, 0.49 (43%) in r²SCAN+rVV10, 0.33 (29%) in optB88-vdW and 0.29 (25%) in RPBE. In rev-vdW-DF2, all of them were too strong. RPBE's error is mostly that of NH₃ and two alkanes, which it binds too weakly or not at all. In rev-vdW-DF2, 7 differences between them of over 0.2 eV (0.61 on average) were 25% off, and 100% had the right sign. So rev-vdW-DF2 missed our pass mark (0.2 eV and 25%, with differences under 50% off and 85% right in sign). Trends between faces are barely tested. No measured case had a halogen, a precursor or a large ligand, or was on Mo or a compound.", "In all 26 whole reactions that were checked against tabulated enthalpies (of metal halides, carbonyls and RuO₄), all four methods put the way from the gaseous precursor to the film too far uphill, by a mean 1.6 to 1.9 eV a molecule (47% to 57% of the mean size). Their spread doesn't show this error, and how it's shared among the steps is unknown.", "A random 75 early fragments were searched again, about three times as hard and from another seed. In rev-vdW-DF2 that found a state over 0.1 eV lower (3% of a mean formation energy) in 6 of them, by at most 0.8 eV. The larger ones among them had had about 50 to 65 starts on PET-MAD, where later ones have 112."], "first_starts_that_became_something_else_on_PET-MAD": {"Al(Cp)* + CH3*": 12, "Al(CH3)* + (Cp)*": 10}, "formation_energy_eV": {"reaction": "Al(solid) + 6 CH4(g) → Al(CH3)(Cp)* + 8 H2(g)", "rev-vdW-DF2": 3.67, "r²SCAN+rVV10": 4.27, "optB88-vdW": 3.7, "RPBE": 5.87, "range": "2.20 eV, 50% of their mean size (0.60 eV without RPBE)", "signs": "agree"}, "in_rev-vdW-DF2": {"bonded": "Al to 2 Al and 2 Ru; C to 1 Ru (×4); C to 1 Al", "bonds_to_the_slab_Å": {"Al1–Ru(s)": [2.53, 2.53], "Al1–Al(s)": [2.61, 3.0], "C6–Ru(s)": [2.27], "C8–Al(s)": [2.27], "C10–Ru(s)": [2.27], "C12–Ru(s)": [2.23], "C14–Ru(s)": [2.23]}, "own_bonds_Å": {"Al1–C2": 1.97, "Al1–C8": 2.22, "C6–C8": 1.52, "C8–C10": 1.52, "C10–C12": 1.43, "C6–C14": 1.43, "C12–C14": 1.48}, "bader_charge_e": 0.11, "bader_charges_e": {"Al1": 1.93, "C2": -0.7, "C6": -0.16, "C8": -0.69, "C10": -0.16, "C12": -0.14, "C14": -0.14}, "work_function_eV": {"clean": 4.91, "with_it": 4.43}, "d_band_centre_of_the_bonded_atoms_when_clean_eV": -0.83, "largest_move_of_a_slab_atom_Å": 0.14, "wavenumbers_cm-1": "61 102 117 128 142 146 196 210 231 267 317 363 498 551 601 620 655 726 729 774 789 831 886 910 939 950 969 1027 1035 1141 1158 1215 1288 1309 1351 1392 1398 2856 2916 2993 3006 3064 3069 3078 3085", "poses_and_their_eV_above_it_on_the_structures_mesh": [["Al to 2 Al and 2 Ru; C to 1 Ru (×4); C to 1 Al", 0.0], ["Al to 2 Al and 2 Ru; C to 1 Al and 1 Ru (×3); C to 1 Ru (×2)", 0.16], ["Al to 1 Al and 2 Ru; C to 1 Ru (×4)", 0.19]], "structure_Å": "Al1 0.00 0.00 1.89; C2 -0.72 0.50 3.66; H3 -1.62 1.13 3.54; H4 0.02 1.08 4.24; H5 -1.00 -0.39 4.24; C6 1.85 -2.77 2.16; H7 1.06 -3.37 2.61; C8 1.78 -1.26 2.32; H9 1.43 -1.01 3.34; C10 3.23 -0.82 2.16; H11 3.54 0.13 2.61; C12 4.07 -1.97 2.17; H13 5.07 -1.98 2.62; C14 3.22 -3.18 2.17; H15 3.56 -4.11 2.62; Al(s) -1.89 1.34 -0.01; Al(s) 1.53 -1.08 0.06; Ru(s) -1.14 -1.14 -0.05; Ru(s) 0.70 1.46 -0.05; Ru(s) 2.44 -3.54 0.11; Ru(s) 4.15 -1.12 0.11"}, "doubts": ["Some of these results are doubtful; see the notes after them."], "notes_on_the_results": {"doubts": ["It has a ring that lies on the slab, and holds its Al by only one carbon, so it's well on the way to splitting.", "In DFT 1 of its 5 starts didn't stay whole, and the lowest of those became Al(CH3)* + (Cp)*, so this minimum may be a high and short-lived one, whose energy is no guide to how strongly the face binds it."]}, "run_times": ["a search for a fragment's poses with the learned potential PET-MAD (79 atoms): 609 s on 16 vCPUs (AMD EPYC).", "relaxations with a learned potential, and not DFT (79 atoms): 57 s on one shared H100.", "rev-vdW-DF2 relaxation of a slab, 6 runs (64 to 79 atoms): 22 to 253 s each on 16 vCPUs (AMD EPYC, Intel Xeon).", "rev-vdW-DF2 single point on a slab, with a search for lower electronic states, 3 runs (64 to 79 atoms): 15 to 615 s each on 16 vCPUs (AMD EPYC, Intel Xeon).", "r²SCAN+rVV10 single point on a slab, with a search for lower electronic states, 2 runs (64 to 79 atoms): 202 to 490 s each on 16 vCPUs (Intel Xeon).", "optB88-vdW single point on a slab, with a search for lower electronic states, 2 runs (64 to 79 atoms): 29 to 71 s each on 16 vCPUs (AMD EPYC, Intel Xeon).", "RPBE single point on a slab, with a search for lower electronic states, 2 runs (64 to 79 atoms): 24 to 28 s each on 16 vCPUs (AMD EPYC).", "rev-vdW-DF2 force constants of an adsorbate by finite differences in the DFT code, 3 runs (79 atoms): 307 to 697 s each on 16 vCPUs (AMD EPYC, Intel Xeon)."]}